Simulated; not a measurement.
{"formula": "Bi(HSeO3)(SeO3)", "space_group": "Cc", "property": "Seebeck coefficient against doping and temperature", "of": {"carriers": "electrons"}, "method": {"name": "Boltzmann equation at a constant relaxation time, on r²SCAN's bands with spin–orbit coupling and without rVV10", "program": "The DFT code and BoltzTraP2 26.3.1", "known_error": "In our only tests with gaps over 1 eV in r²SCAN, on three oxides and TiCoSb, whose gaps reach 2.2 eV, it fell short of all 14 measured coefficients, typically by a third. Our checks add no k-points between the lines that a note describes, so a value can occasionally be off by several times what they show, above all where many bands cross near an edge, as in a supercell."}, "notes": ["Each mass is that of one parabolic band with as many electrons and the same conductivity or Seebeck coefficient.", "While one sign of carrier conducts, the coefficient depends on how the relaxation time changes with energy, and not on its length. The second set of values has scattering in proportion to the density of states, which in doped crystals missed measurements by more, nearly always falling short, and sometimes had the wrong sign.", "The highest power factor is sought among the dopings of 10¹⁷ to 10²¹ per cm³ that give the coefficient the carriers' own sign, and leave the Fermi level within 0.5 eV of the gap.", "Doping only moves the Fermi level in the static crystal's bands, which is crude at 10²¹ per cm³. Phonon drag and polarons are left out, and whether the crystal can be so doped or so heated isn't calculated.", "The remaining notes are on the crystal's structure and ground state.", "Without spin–orbit coupling, a wide gap in r²SCAN+rVV10 of an oxide of Bi is typically within about 10% of the measured edge of absorption.", "With spin–orbit coupling a gap in r²SCAN+rVV10 is usually too narrow, so it needn't be nearer the real one than the gap without."], "caution": "Some of these results are doubtful; see the notes after them.", "structure": {"cell": {"a": 5.585, "b": 6.73, "c": 15.044, "beta": 90.17}, "sites": [["Bi", "4a", 0, 0.2058, 0], ["H", "4a", -0.0855, -0.1336, 0.7089], ["Se", "4a", 0.4789, 0.1176, 0.1334], ["Se", "4a", 0.4879, 0.2472, 0.8471], ["O", "4a", 0.2166, 0.153, 0.4047], ["O", "4a", 0.2423, 0.2562, 0.6289], ["O", "4a", 0.2517, 0.3504, 0.9012], ["O", "4a", 0.2737, 0.2976, 0.1124], ["O", "4a", 0.4689, 0.0258, 0.0249], ["O", "4a", 0.5017, 0.4244, 0.7607]], "relaxed_in": "r²SCAN+rVV10", "starting_structure": "a calculated one from the Materials Project"}, "values": {"net_doping_per_cm3": [1e+18, 1e+19, 1e+20, 1e+21], "seebeck_coefficient_microvolt_per_K": {"300 K": [-624, -426, -228, -52], "600 K": [-684, -486, -287, -93], "900 K": [-715, -517, -318, -120]}, "seebeck_coefficient_with_scattering_by_density_of_states_microvolt_per_K": {"300 K": [-613, -415, -219, -43], "600 K": [-671, -472, -274, -75], "900 K": [-696, -498, -299, -95]}, "seebeck_coefficient_by_axis_microvolt_per_K": {"best conducting": {"300 K": [-634, -436, -236, -50], "600 K": [-686, -488, -288, -92], "900 K": [-716, -517, -319, -120]}, "second": {"300 K": [-601, -403, -209, -60], "600 K": [-680, -482, -285, -97], "900 K": [-714, -515, -317, -118]}, "third": {"300 K": [-563, -365, -172, null], "600 K": [-644, -446, -251, null], "900 K": [null, null, null, null]}}, "conductivity_over_relaxation_time_1e18_per_ohm_m_s": {"300 K": [0.013, 0.13, 1.3, 13], "600 K": [0.013, 0.13, 1.3, 12], "900 K": [0.012, 0.12, 1.2, 11]}, "conductivity_over_relaxation_time_by_axis_1e18_per_ohm_m_s": {"best conducting": {"300 K": [0.027, 0.27, 2.8, 29], "600 K": [0.028, 0.28, 2.8, 27], "900 K": [0.027, 0.27, 2.7, 25]}, "second": {"300 K": [0.01, 0.1, 0.97, 9.4], "600 K": [0.0093, 0.093, 0.92, 8.9], "900 K": [0.0087, 0.087, 0.86, 8.0]}, "third": {"300 K": [0.00059, 0.0058, 0.05, null], "600 K": [0.00039, 0.0038, 0.036, null], "900 K": [null, null, null, null]}}, "fermi_level_above_the_conduction_band_bottom_eV": {"300 K": [-0.13, -0.07, 0.0, 0.14], "600 K": [-0.3, -0.18, -0.06, 0.13], "900 K": [-0.49, -0.31, -0.13, 0.11]}, "conductivity_mass_in_electron_masses": {"300 K": [2.2, 2.2, 2.2, 2.2], "600 K": [2.2, 2.2, 2.2, 2.3], "900 K": [2.4, 2.4, 2.4, 2.6]}, "seebeck_mass_in_electron_masses": {"300 K": [2.7, 2.7, 2.6, 1.8], "600 K": [2.2, 2.2, 2.1, 1.7], "900 K": [1.9, 1.9, 1.8, 1.5]}, "highest_power_factor_over_relaxation_time_1e10_W_per_m_K2_s": {"300 K": 7.4, "600 K": 14, "900 K": 19}, "doping_at_that_power_factor_per_cm3": {"300 K": 2e+20, "600 K": 4e+20, "900 K": 5e+20}, "seebeck_coefficient_at_that_power_factor_microvolt_per_K": {"300 K": -161, "600 K": -172, "900 K": -179}, "gap_of_these_bands_eV": 3.69}, "ground_state": {"method": "r²SCAN+rVV10", "program": "dft", "energy_above_hull_meV_per_atom": 7, "magnetic_order": "none"}, "notes_on_the_results": {"notes": ["The bands have a gap of 3.69 eV, against a gap of 4.06 eV without spin–orbit coupling.", "The sums count the calculated bands' states within 1.2 eV of the band edges, with BoltzTraP2's limit on the Fermi function's argument (fd._FD_XMAX) set to 60. For the second set, our script finds the mean squared velocity at each energy in bins of 0.005 meV, on up to eight randomly shifted k-meshes.", "BoltzTraP2 interpolated the bands from 902 k-points that symmetry leaves distinct, and misses further points near the edges by about 1 meV. The crystal's lattice planes lie up to 15.0 Å apart, so each k-point near a band edge was put on a line of 16 across the zone, at right angles to those planes. As a check, the sums were repeated with lines of half as many, and with a Fourier series that is smoother from one line to the next, each time with other random shifts. That changes the given tables of Seebeck coefficients and conductivities by 4% or less, with a coefficient's size taken as at least 86 μV/K and at most 500. Any that it changes by over 5%, or doesn't give, is null, as is an axis's coefficient wherever its conductivity is. So is any mass or power factor that rests on one, or itself changes by over 10%, or whose best doping isn't settled.", "The values without an axis are for grains of all orientations side by side. In so low a symmetry the axes are the conductivity's principal ones, which are found anew at each doping and temperature. It can conduct under 5% as well along the third as it does at best, so the coefficient there is of little use."]}, "run_times": {"this_property": ["r²SCAN single point (20 atoms, 32 k-points): 10 s on 4 vCPUs (AMD EPYC).", "r²SCAN single point (20 atoms, 144 k-points): 14 s on 16 vCPUs (AMD EPYC).", "r²SCAN single point with band energies (20 atoms, 32 k-points, bands at 78 k-points): 17 s on 16 vCPUs (AMD EPYC).", "r²SCAN single point with band energies, 2 runs (20 atoms, 32 k-points): 10 s (bands at 15 k-points) and 13 s (bands at 20 k-points) on 4 vCPUs (AMD EPYC).", "r²SCAN+SOC single point with band energies, 3 runs (20 atoms, 32 k-points): from 40 s (bands at 97 k-points) to 56 s (bands at 143 k-points) on 16 vCPUs, summing to 2.4 min.", "r²SCAN+SOC single point with band energies, 3 runs (20 atoms, 32 k-points): from 3.1 min to 6.3 min (both of those: bands at 221 k-points) on 16 vCPUs (Intel Xeon), summing to 12 min.", "BoltzTraP2, band interpolation and Boltzmann transport, 3 runs (20 atoms, 32 bands): from 31 s (454 irreducible k-points) to 82 s (902 irreducible k-points) on 4 vCPUs (AMD EPYC), summing to 2.9 min.", "Together these used 4.3 vCPU-hours."]}}